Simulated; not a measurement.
{"formula": "Ba2UO2N2", "space_group": "I4/mmm", "property": "orbital make-up of the electronic states", "method": {"name": "r²SCAN, with Löwdin's projections of the states", "program": "our DFT code", "known_error": "In our tests on 61 crystals, our DFT code and VASP agreed within 0.05 eV on a centre and 1 point on a share nine times in ten, but another choice of orbitals often changes a share by 10 to 60% of itself, and typically moves a centre by 0.1 eV, or by 0.3 for an early metal's d and 0.7 for a metal's p."}, "notes": ["Our DFT code projects the states on free atoms' orbitals, made orthogonal by Löwdin's method, and our own script averages over energy, so counts and shares are approximate.", "A shell's centre is the mean energy of the middle 80% of its filled states, over all its element's atoms, and its marks are the means around their 10% and 90% points. Its count includes its share of the bonds, so a formally empty shell has one too.", "What a shell has below the lowest energy that is counted, as in the 2s bands of N, O and F, is left out, so its count can be short.", "Energies are from the valence-band top, and states are counted down to −12 eV, or −17 for Ba 5p. A shell may have gaps between its marks, so its centre is a mean and needn't be a level. Weight in a distant band can pull a mark far out, and the centre too.", "In reality the 5f states of U are much changed by spin–orbit coupling and by correlation, which are left out, so their figures are only a rough guide.", "The shares of the highest filled and the lowest empty state are means over any states that are degenerate with them. Those within 0.3 eV can differ, since a flatter band nearby can outweigh that state.", "The rest of the states lies in shells that aren't named, such as most elements' outer s, or in no orbital, as between the atoms. Most metals' empty p shells aren't projected on, so their neighbours' counts and shares take in part of that weight.", "The empty d shell of Ba is projected on for the shares, and not for the counts.", "The d shells of Ba and U are wide enough to take in part of the neighbours' states, so their weight in the filled states can be too high.", "These states are calculated without spin–orbit coupling, which would split Ba 5p.", "The remaining notes are on the crystal's structure and ground state.", "In our tests against measurement, r²SCAN bound U₂N₃ too strongly, by 0.12 to 0.15 eV per atom, though it had UN's formation energy right.", "The gap in r²SCAN is typically 20 to 30% too narrow, by our tests.", "With spin–orbit coupling a gap in r²SCAN is usually too narrow, so it needn't be nearer the real one than the gap without."], "values": {"filled_shells": {"Ba 5p": {"electrons_per_atom": 5.9, "centre_eV": -12.55, "lower_mark_eV": -13.0, "upper_mark_eV": -11.5}, "U 6d": {"electrons_per_atom": 1.9, "centre_eV": -3.57, "lower_mark_eV": -5.4, "upper_mark_eV": -2.3}, "U 5f": {"electrons_per_atom": 2.7, "centre_eV": -2.2, "lower_mark_eV": -3.7, "upper_mark_eV": -0.8}, "O 2p": {"electrons_per_atom": 5.0, "centre_eV": -3.04, "lower_mark_eV": -3.9, "upper_mark_eV": -1.7}, "N 2p": {"electrons_per_atom": 3.9, "centre_eV": -2.26, "lower_mark_eV": -3.8, "upper_mark_eV": -0.9}}, "shares_within_0.3_eV_of_the_valence_band_top_percent": {"N 2p": 87, "U 5f": 6, "Ba 5d": 4, "O 2p": 1, "the rest": 2}, "shares_within_0.3_eV_of_the_conduction_band_bottom_percent": {"U 5f": 97, "Ba 5d": 2, "the rest": 1}, "shares_of_the_highest_filled_state_percent": {"N 2p": 95, "Ba 5d": 4, "the rest": 1}, "shares_of_the_lowest_empty_state_percent": {"U 5f": 97, "Ba 5d": 3}}, "structure": {"cell": {"a": 4.281, "c": 13.803}, "sites": [["Ba", "4e", 0, 0, 0.352], ["U", "2a", 0, 0, 0], ["O", "4e", 0, 0, 0.1587], ["N", "4c", 0, 0.5, 0]], "relaxed_in": "r²SCAN", "starting_structure": "a calculated one from the Alexandria database"}, "ground_state": {"method": "r²SCAN", "program": "our DFT code", "energy_above_hull_meV_per_atom": 0, "magnetic_order": "none"}, "notes_on_the_results": {"notes": ["The highest energy at which Ba 5p holds most of the states is −11.55 eV, with no empty range between that and the next filled states."]}, "run_times": {"this_property": ["Our DFT code, r²SCAN single point with density of states, 2 runs (7 atoms, 6×6×6 k-mesh, 14×14×14 k-mesh for the density of states): 7 to 16 s each on 16 vCPUs.", "Of these, the runs added for the analysis of the shells (methods run: r²SCAN) used 4.3 vCPU-minutes.", "Of these, the runs added for the analysis of the band edges (methods run: r²SCAN) used 1.9 vCPU-minutes.", "A calculation may also rest on runs that weren't added for it."]}}